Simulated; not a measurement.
{"formula": "PtZn2Al", "space_group": "Pmmn", "property": "Bader charges", "method": {"name": "r²SCAN, with Bader's analysis of the density", "program": "our DFT code", "known_error": "In our tests on over 100 crystals, our DFT code's and VASP's mean charges of an element differed by 0.01 e in the median, and by about 0.3 e at most, in perchlorates, where our DFT code's match a calculation with all the electrons."}, "notes": ["A Bader charge is not an oxidation state: in a salt it's usually smaller, and in an alloy it also counts how the atoms share the space.", "Our own script averages the atoms' charges, and gives any maximum of the density on a bond between two like atoms of a non-metal or metalloid to those atoms.", "Electrons between the atoms, as in an electride, count as an atom's unless the density has a maximum there.", "The values leave out spin–orbit coupling."], "values": {"mean_charges_e": {"Pt": -2.13, "Zn": 0.18, "Al": 1.76}, "mean_basin_volumes_Å3": {"Pt": 24.3, "Zn": 12.7, "Al": 7.2}}, "structure": {"origin_choice": 2, "cell": {"a": 4.446, "b": 5.333, "c": 4.797}, "sites": [["Pt", "2a", 0.25, 0.25, 0.1604], ["Zn", "4e", 0.25, 0.0039, 0.6509], ["Al", "2b", 0.25, 0.75, 0.1271]], "relaxed_in": "r²SCAN", "starting_structure": "a calculated one from the Open Quantum Materials Database"}, "ground_state": {"method": "r²SCAN", "program": "our DFT code", "energy_above_hull_meV_per_atom": 101, "magnetic_order": "none"}, "notes_on_the_results": {"notes": ["The remaining notes are on the crystal's structure and ground state.", "Another structure of this formula, one from Alexandria in space group P6_3/mmc, lies 63 meV per atom below the crystal."]}, "run_times": {"this_property": ["Our DFT code, r²SCAN single point with Bader charges (8 atoms, 784 k-points): 41 s on 4 vCPUs (Intel Xeon)."]}}